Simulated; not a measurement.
{"formula": "HfHCl3", "space_group": "Ima2", "property": "refractive index and optical absorption", "method": {"name": "r²SCAN+rVV10 by independent particles, moved to HSE06's gap, without excitons, local fields, phonons or spin–orbit coupling", "program": "dft", "known_error": "In our tests on 54 crystals with direct gaps over 1.2 eV, it missed the refractive index measured below the gap by 3% on average, while Abbe numbers were about a quarter too high, and absorption near the edge was often only half the measured."}, "notes": ["Local fields would lower the index and the absorption most for light polarised perpendicular to its chains.", "The onsets rest on HSE06's gap, which is too narrow in such halides, and leave out excitons, which lower a real edge and so take back part of that error. In our tests on five, that gap lay from 1.5 eV under the measured edge of absorption to 0.3 above it.", "Coordinates of k are in the reciprocal axes of the conventional cell.", "The remaining notes are on the crystal's structure and ground state.", "The gap of a halide in r²SCAN+rVV10 is typically 25 to 35% too narrow, by our tests."], "values": {"refractive_index_at_long_wavelengths": 1.67, "electronic_permittivity": 2.78, "refractive_index_at_589_nm": 1.7, "refractive_index_at_589_nm_by_polarisation": {"along a": 1.77, "along b": 1.62, "along c": 1.71}, "birefringence_at_long_wavelengths": 0.134, "birefringence_at_589_nm": 0.151, "abbe_number": 28, "onset_of_direct_absorption_at_1_per_μm_eV": 5.21, "onset_above_band_gap_eV": 0.29, "onset_of_direct_absorption_at_10_per_μm_eV": 5.32, "direct_absorption_at_589_nm_per_μm": 0, "efficiency_of_an_ideal_solar_cell_0.5_μm_thick_by_direct_absorption_percent": 0.0}, "structure": {"cell": {"a": 7.819, "b": 12.402, "c": 6.624}, "sites": [["Hf", "4b", 0.25, 0.2084, 0], ["H", "4b", 0.25, 0.1867, 0.2938], ["Cl", "4b", 0.25, 0.1107, 0.659], ["Cl", "8c", 0.0256, 0.6431, 0.5513]], "relaxed_in": "r²SCAN+rVV10", "starting_structure": "a calculated one from the Alexandria database"}, "ground_state": {"method": "r²SCAN+rVV10", "program": "dft", "energy_above_hull_meV_per_atom": 130, "magnetic_order": "none"}, "notes_on_the_results": {"notes": ["Every transition is moved up by 0.88 eV, which makes the least direct gap 5.20 eV, as in HSE06. The band gap in HSE06 is 4.93 eV, and without phonons nothing is absorbed between the two.", "The transition across r²SCAN+rVV10's least direct gap, at a point near k = (0.21, 1, 0), is weak: its Kane energy 2|p|²/m is 0.09 eV, as a mean over polarisations (0.00 along a, 0.00 along b and 0.28 along c). The first transition at that point whose mean Kane energy is 1 eV or more lies 0.84 eV higher.", "Some polarisation reaches 1 per μm at 5.20 eV, and at 5.31 eV all of them do, a spread of 0.11 eV. By axis, it is first reached at 5.28 eV along a, 5.31 eV along b and 5.20 eV along c.", "Up to 12 eV, the mean ε₂, smoothed, has 7 peaks, of which the lowest in energy and the most prominent are 1.8 at 5.5 eV, 4.2 at 6.1 eV, 3.3 at 7.0 eV and 2.8 at 10.5 eV."]}, "run_times": {"this_property": ["HSE06 single point with band energies (10 atoms, 16 k-points, bands at 3 k-points): 45 s on 16 vCPUs (Intel Xeon).", "r²SCAN+rVV10 single point with independent-particle optics, 2 runs (10 atoms, 72 k-points): 48 s (1 k-point for the optics, 37 empty bands) and 6.1 min (66 empty bands) on 4 vCPUs (Intel Xeon).", "Together these used 39 vCPU-minutes."]}}